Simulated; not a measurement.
{"material": "YCu₅ on 4H-SiC(0001)", "family": "contacts to silicon carbide", "design": {"semiconductor": "4H-SiC", "face": "(0001)", "contact": "YCu5"}, "name": "YCu₅ on 4H-SiC(0001)", "semiconductor": "4H-SiC", "semiconductor_face": "(0001)", "contact": "YCu5", "contact_structure": "relaxed from COD 2106139", "contact_space_group": "P6/mmm", "spin": "none, so any magnetic order is left out", "terminating_element": null, "segregated_element": null, "method": "Periodic cells of alternating semiconductor and contact, each with two interfaces and its own orientation of the contact, which takes the strain. The learned potential PET-MAD chose each cell's endings and arrangement. Our DFT code then relaxed all but the semiconductor's middle in r²SCAN (PAW, 480 eV). A barrier joins r²SCAN's Fermi level to the bulk's HSE06 band edges through the electrostatic potential in that middle, with spin–orbit coupling in the valence edge. It is the named face's, and the interface energy is the mean of that face's and the opposite one's. The interface energy is against the bulk semiconductor and the strained contact, whose strain energy is the learned potential's, at the chemical potentials given, which are in the middle of any range that is left free, and against the pure element for any added atoms. That with no reservoir has each cell at the potentials that favour it least, of those that the two crystals allow. A relaxation has settled once its forces are under 0.12 eV/Å and the next step promises under 0.03 eV, or once they are under 0.35 eV/Å and two steps have gained under 0.03 eV.", "check_against_measurements": {"summary": "This method failed its comparison with measurements on such contacts. Against 8 published barriers of cleanly laid or reacted contacts on bare 6H-SiC, it was 0.39 eV off (root mean square), and 0.18 eV too high on average. Seven more, on oxygen-covered 3C-SiC, were 0.71 eV too low. Over all 15, the difference between two contacts was 0.51 eV off, which is worse than the 0.41 eV of predicting none, and had the right sign in only 12 of 23 pairs that differ by 0.2 eV or more. Most compounds, and interface energies, are unchecked. The calculated gaps are 0.11 to 0.14 eV under the measured ones in Hara's thesis (Kyoto University). So these values are this method's, and aren't known to be a real contact's.", "properties": {}}, "notes": ["on this polar face the barrier is rough, as the potential's slope in the semiconductor's middle is followed in a straight line to the face", "every interface is clean and at 0 K; the search lets the outer 3 to 4 Å of each crystal mix, which for a reactive metal can take up most or all of the contact, as that may be only 11 Å thick", "the search is short and can miss the lowest arrangement, and the barriers have no image lowering or band bending", "the k-mesh is shifted to leave out the zone's centre, so states at a band's very edge aren't sampled; a negative barrier means that the Fermi level lies in the band, and its size is rough", "VASP supplied the band edges' small steps from the k-mesh to the true extrema, and the spin–orbit shift", "the search could add or remove outer atoms, so the element that meets the contact needn't be the one that usually ends this face"], "electron_barrier_eV": 1.07, "hole_barrier_eV": 2.07, "hse06_band_gap_eV": 3.14, "interface_energy_J_per_m2": 1.39, "interface_energy_with_no_reservoir_J_per_m2": 1.59, "values_are": "means over the cells", "cells_without_a_result": 0, "barrier_standard_error_eV": 0.19, "barrier_standard_error_is": "from the 0.27 eV by which such a contact's cells usually scatter", "chemical_potentials_against_the_elements_eV": {"Si": -0.36, "C": -0.36, "Y": -0.6, "Cu": -0.12}, "cells": [{"contact_face": "(10-10)", "contact_strains_percent": [6.7, 1.6], "area_angstrom2": 65.5, "formula": "C72Cu47Si74Y12", "electron_barrier_eV": 1.21, "hole_barrier_eV": 1.93, "interface_energy_J_per_m2": 1.38, "rough_electron_barrier_at_the_opposite_face_eV": 1.85, "k_mesh": [6, 2, 1], "largest_force_eV_per_angstrom": 0.06, "relaxation_settled": true, "thickest_mixed_layer_angstrom": 0.2, "contact_atoms": 59, "contact_atoms_over_3.6_angstrom_from_the_semiconductors": 39, "structure_from_the_learned_potential": {"lattice_angstrom": [[0.0, 5.327, 0.0], [-12.303, 0.0, 0.0], [-4.608, 1.756, 37.415]], "species": ["Cu", "Cu", "Cu", "Cu", "Cu", "Cu", "Cu", "Cu", "Cu", "Cu", "Cu", "Cu", "Si", "Y", "Y", "Y", "Cu", "Cu", "C", "C", "C", "C", "C", "C", "C", "C", "Si", "Si", "Si", "Si", "Si", "Si", "Si", "Si", "C", "C", "C", "C", "C", "C", "C", "C", "Si", "Si", "Si", "Si", "Si", "Si", "Si", "Si", "C", "C", "C", "C", "C", "C", "C", "C", "Si", "Si", "Si", "Si", "Si", "Si", "Si", "Si", "C", "C", "C", "C", "C", "C", "C", "C", "Si", "Si", "Si", "Si", "Si", "Si", "Si", "Si", "C", "C", "C", "C", "C", "C", "C", "C", "Si", "Si", "Si", "Si", "Si", "Si", "Si", "Si", "C", "C", "C", "C", "C", "C", "C", "C", "Si", "Si", "Si", "Si", "Si", "Si", "Si", "Si", "C", "C", "C", "C", "C", "C", "C", "C", "Si", "Si", "Si", "Si", "Si", "Si", "Si", "Si", "C", "C", "C", "C", "C", "C", "C", "C", "Si", "Si", "Si", "Si", "Si", "Si", "Si", "Si", "C", "C", "C", "C", "C", "C", "C", "C", "Si", "Si", "Si", "Si", "Si", "Si", "Si", "Si", "Si", "Cu", "Cu", "Cu", "Y", "Y", "Y", "Cu", "Cu", "Cu", "Cu", "Cu", "Cu", "Cu", "Cu", "Cu", "Cu", "Cu", "Cu", "Y", "Y", "Y", "Cu", "Cu", "Cu", "Cu", "Cu", "Cu", "Cu", "Cu", "Cu", "Cu", "Cu", "Cu", "Cu", "Cu", "Cu", "Y", "Y", "Y", "Cu", "Cu", "Cu"], "cartesian_positions_angstrom": [[-7.688, 0.678, -15.054], [-3.587, 0.591, -15.025], [-11.788, 0.593, -15.021], [-5.686, 2.115, -14.328], [-9.693, 2.115, -14.326], [-5.659, 4.667, -14.307], [-9.717, 4.666, -14.306], [-1.539, 1.85, -14.226], [-1.534, 4.68, -14.105], [-7.688, 3.447, -13.594], [-3.605, 3.425, -13.527], [-11.768, 3.423, -13.522], [-1.538, 3.067, -12.308], [-4.068, 0.819, -12.23], [-11.302, 0.816, -12.224], [-7.689, 0.812, -12.21], [-5.684, 3.452, -12.042], [-9.675, 3.45, -12.032], [-9.26, 5.29, -10.489], [-6.124, 5.291, -10.488], [-7.694, 2.597, -10.452], [-1.54, 2.733, -10.405], [-10.772, 2.64, -10.399], [-4.613, 2.642, -10.398], [-12.307, 0.04, -10.293], [-3.076, 0.041, -10.292], [-7.691, 4.362, -9.842], [-6.134, 1.751, -9.794], [-9.251, 1.75, -9.792], [-1.54, 4.521, -9.772], [-4.589, 4.418, -9.771], [-10.795, 4.416, -9.77], [-0.02, 1.814, -9.732], [-3.061, 1.816, -9.732], [-7.69, 4.422, -7.926], [-6.157, 1.754, -7.893], [-9.225, 1.753, -7.892], [-10.758, 4.433, -7.868], [-4.623, 4.434, -7.868], [-1.539, 4.448, -7.85], [-3.074, 1.801, -7.846], [-12.308, 1.8, -7.846], [-7.69, 0.865, -7.27], [-9.224, 3.538, -7.265], [-6.156, 3.538, -7.265], [-4.614, 0.884, -7.252], [-10.766, 0.883, -7.251], [-1.539, 0.894, -7.23], [-12.305, 3.57, -7.227], [-3.075, 3.571, -7.227], [-12.301, 3.557, -5.335], [-1.538, 0.893, -5.338], [-9.222, 3.546, -5.361], [-10.764, 0.888, -5.352], [-6.156, 3.546, -5.361], [-7.689, 0.878, -5.364], [-3.077, 3.557, -5.335], [-4.615, 0.888, -5.352], [-10.76, 4.439, -4.729], [-12.3, 1.778, -4.725], [-7.689, 4.434, -4.732], [-9.224, 1.772, -4.733], [-4.619, 4.439, -4.729], [-6.154, 1.772, -4.733], [-1.538, 4.443, -4.721], [-3.078, 1.778, -4.725], [-10.765, 4.44, -2.836], [-12.303, 1.776, -2.836], [-7.69, 4.44, -2.836], [-9.227, 1.776, -2.836], [-4.614, 4.44, -2.836], [-6.152, 1.776, -2.836], [-1.538, 4.44, -2.836], [-3.076, 1.776, -2.836], [-9.227, 5.327, -2.205], [-10.765, 2.664, -2.205], [-6.152, 5.327, -2.205], [-7.69, 2.664, -2.205], [-3.076, 5.327, -2.205], [-4.614, 2.664, -2.205], [0.0, 0.0, -2.205], [-1.538, 2.664, -2.205], [-9.227, 5.327, -0.312], [-10.765, 2.664, -0.312], [-6.152, 5.327, -0.312], [-7.69, 2.664, -0.312], [-3.076, 5.327, -0.312], [-4.614, 2.664, -0.312], [0.0, 0.0, -0.312], [-1.538, 2.664, -0.312], [-10.765, 4.44, 0.312], [-12.303, 1.776, 0.312], [-7.69, 4.44, 0.312], [-9.227, 1.776, 0.312], [-4.614, 4.44, 0.312], [-6.152, 1.776, 0.312], [-1.538, 4.44, 0.312], [-3.076, 1.776, 0.312], [-10.765, 4.44, 2.199], [-12.303, 1.776, 2.199], [-7.69, 4.44, 2.199], [-9.227, 1.776, 2.199], [-4.614, 4.44, 2.199], [-6.152, 1.776, 2.199], [-1.538, 4.44, 2.199], [-3.076, 1.776, 2.199], [-12.303, 3.552, 2.83], [-1.538, 0.888, 2.83], [-9.227, 3.552, 2.83], [-10.765, 0.888, 2.83], [-6.152, 3.552, 2.83], [-7.69, 0.888, 2.83], [-3.076, 3.552, 2.83], [-4.614, 0.888, 2.83], [-12.302, 3.551, 4.748], [-1.533, 0.885, 4.732], [-9.236, 3.55, 4.733], [-10.768, 0.884, 4.732], [-6.151, 3.564, 4.717], [-7.693, 0.891, 4.718], [-3.065, 3.55, 4.733], [-4.608, 0.892, 4.718], [-10.768, 4.444, 5.374], [-12.302, 1.768, 5.363], [-7.7, 4.443, 5.333], [-9.232, 1.77, 5.349], [-4.602, 4.443, 5.333], [-6.151, 1.786, 5.314], [-1.534, 4.444, 5.374], [-3.07, 1.77, 5.349], [-6.151, 1.796, 7.183], [-7.703, 4.443, 7.22], [-4.599, 4.443, 7.22], [-3.069, 1.768, 7.245], [-9.234, 1.767, 7.245], [-12.302, 1.763, 7.263], [-1.536, 4.45, 7.292], [-10.766, 4.45, 7.293], [-6.151, 0.021, 7.769], [-4.612, 2.659, 7.832], [-7.69, 2.658, 7.831], [-1.533, 2.659, 7.873], [-10.769, 2.66, 7.874], [-3.084, 5.334, 7.908], [-9.218, 5.333, 7.909], [-12.303, 5.332, 7.952], [-6.152, 0.046, 9.608], [-7.685, 2.647, 9.715], [-4.62, 2.647, 9.716], [-1.53, 2.659, 9.75], [-10.776, 2.659, 9.752], [-3.125, 5.334, 9.88], [-9.179, 0.006, 9.882], [-12.305, 5.33, 9.929], [-7.564, 4.405, 10.282], [-4.74, 4.406, 10.284], [-6.152, 1.766, 10.393], [-9.23, 1.844, 10.458], [-3.074, 1.844, 10.458], [-1.591, 4.384, 10.484], [-10.714, 4.384, 10.485], [-0.002, 1.836, 10.516], [-6.151, 4.155, 12.348], [-1.998, 2.525, 12.531], [-10.297, 2.52, 12.537], [-6.151, 1.802, 12.697], [-8.784, 5.266, 12.757], [-3.514, 5.266, 12.758], [-12.301, 5.167, 12.817], [-12.3, 2.483, 14.025], [-8.227, 2.531, 14.013], [-4.069, 2.529, 14.014], [-6.148, 3.72, 14.672], [-2.001, 3.768, 14.811], [-10.298, 3.769, 14.812], [-2.005, 1.215, 14.855], [-10.293, 1.215, 14.854], [-6.148, 1.018, 14.899], [-8.204, 5.052, 15.537], [-4.091, 5.05, 15.538], [-12.3, 5.138, 15.599], [-12.304, 2.461, 16.886], [-4.157, 2.411, 16.838], [-8.146, 2.412, 16.838], [-10.234, 5.122, 16.89], [-2.062, 5.121, 16.891], [-6.148, 4.944, 16.896], [-12.298, 5.114, 18.229], [-4.1, 5.067, 18.241], [-8.194, 5.069, 18.239], [-10.244, 1.093, 18.982], [-2.05, 1.092, 18.982], [-6.147, 1.032, 18.955], [-10.242, 3.753, 18.955], [-2.051, 3.753, 18.956], [-6.147, 3.69, 19.006], [-12.298, 2.42, 19.701], [-4.1, 2.371, 19.687], [-8.192, 2.37, 19.686], [-12.301, 5.085, 21.025], [-4.131, 5.032, 21.063], [-8.168, 5.03, 21.058], [-10.234, 2.457, 21.049], [-2.058, 2.457, 21.05], [-6.144, 2.331, 21.071]]}, "structure_relaxed_in_r2scan": {"lattice_angstrom": [[0.0, 5.327, 0.0], [-12.303, 0.0, 0.0], [-4.611, 1.751, 37.43]], "species": ["Cu", "Cu", "Cu", "Cu", "Cu", "Cu", "Cu", "Cu", "Cu", "Cu", "Cu", "Cu", "Si", "Y", "Y", "Y", "Cu", "Cu", "C", "C", "C", "C", "C", "C", "C", "C", "Si", "Si", "Si", "Si", "Si", "Si", "Si", "Si", "C", "C", "C", "C", "C", "C", "C", "C", "Si", "Si", "Si", "Si", "Si", "Si", "Si", "Si", "C", "C", "C", "C", "C", "C", "C", "C", "Si", "Si", "Si", "Si", "Si", "Si", "Si", "Si", "C", "C", "C", "C", "C", "C", "C", "C", "Si", "Si", "Si", "Si", "Si", "Si", "Si", "Si", "C", "C", "C", "C", "C", "C", "C", "C", "Si", "Si", "Si", "Si", "Si", "Si", "Si", "Si", "C", "C", "C", "C", "C", "C", "C", "C", "Si", "Si", "Si", "Si", "Si", "Si", "Si", "Si", "C", "C", "C", "C", "C", "C", "C", "C", "Si", "Si", "Si", "Si", "Si", "Si", "Si", "Si", "C", "C", "C", "C", "C", "C", "C", "C", "Si", "Si", "Si", "Si", "Si", "Si", "Si", "Si", "C", "C", "C", "C", "C", "C", "C", "C", "Si", "Si", "Si", "Si", "Si", "Si", "Si", "Si", "Si", "Cu", "Cu", "Cu", "Y", "Y", "Y", "Cu", "Cu", "Cu", "Cu", "Cu", "Cu", "Cu", "Cu", "Cu", "Cu", "Cu", "Cu", "Y", "Y", "Y", "Cu", "Cu", "Cu", "Cu", "Cu", "Cu", "Cu", "Cu", "Cu", "Cu", "Cu", "Cu", "Cu", "Cu", "Cu", "Y", "Y", "Y", "Cu", "Cu", "Cu"], "cartesian_positions_angstrom": [[-7.688, 0.678, -15.005], [-3.593, 0.578, -15.038], [-11.782, 0.58, -15.037], [-5.666, 2.097, -14.327], [-9.71, 2.097, -14.326], [-5.648, 4.651, -14.318], [-9.728, 4.651, -14.318], [-1.537, 1.844, -14.241], [-1.536, 4.7, -14.099], [-7.688, 3.425, -13.599], [-3.578, 3.404, -13.549], [-11.798, 3.403, -13.547], [-1.536, 3.07, -12.318], [-4.06, 0.789, -12.232], [-11.315, 0.789, -12.23], [-7.689, 0.803, -12.153], [-5.623, 3.422, -12.101], [-9.752, 3.424, -12.1], [-9.257, 5.292, -10.475], [-6.122, 5.292, -10.474], [-7.69, 2.603, -10.417], [-1.538, 2.733, -10.421], [-10.757, 2.655, -10.41], [-4.622, 2.655, -10.41], [-12.306, 0.04, -10.296], [-3.074, 0.04, -10.296], [-7.69, 4.366, -9.824], [-6.13, 1.759, -9.778], [-9.25, 1.759, -9.778], [-1.538, 4.516, -9.768], [-4.587, 4.423, -9.76], [-10.792, 4.422, -9.76], [-0.016, 1.817, -9.746], [-3.061, 1.817, -9.746], [-7.69, 4.428, -7.911], [-6.153, 1.758, -7.879], [-9.227, 1.758, -7.879], [-10.76, 4.435, -7.863], [-4.62, 4.436, -7.863], [-1.538, 4.45, -7.855], [-3.073, 1.806, -7.858], [-12.306, 1.806, -7.858], [-7.69, 0.871, -7.26], [-9.226, 3.543, -7.256], [-6.153, 3.544, -7.256], [-4.61, 0.887, -7.249], [-10.77, 0.886, -7.249], [-1.538, 0.898, -7.241], [-12.308, 3.571, -7.229], [-3.072, 3.572, -7.229], [-12.302, 3.559, -5.335], [-1.538, 0.896, -5.344], [-9.224, 3.547, -5.354], [-10.767, 0.889, -5.35], [-6.156, 3.547, -5.354], [-7.69, 0.878, -5.356], [-3.077, 3.559, -5.335], [-4.612, 0.89, -5.35], [-10.763, 4.44, -4.728], [-12.302, 1.781, -4.725], [-7.69, 4.434, -4.729], [-9.226, 1.772, -4.732], [-4.616, 4.44, -4.728], [-6.153, 1.772, -4.732], [-1.538, 4.447, -4.723], [-3.077, 1.781, -4.725], [-10.765, 4.44, -2.836], [-12.303, 1.776, -2.836], [-7.69, 4.44, -2.836], [-9.227, 1.776, -2.836], [-4.614, 4.44, -2.836], [-6.152, 1.776, -2.836], [-1.538, 4.44, -2.836], [-3.076, 1.776, -2.836], [-9.227, 5.327, -2.205], [-10.765, 2.664, -2.205], [-6.152, 5.327, -2.205], [-7.69, 2.664, -2.205], [-3.076, 5.327, -2.205], [-4.614, 2.664, -2.205], [0.0, 0.0, -2.205], [-1.538, 2.664, -2.205], [-9.227, 5.327, -0.312], [-10.765, 2.664, -0.312], [-6.152, 5.327, -0.312], [-7.69, 2.664, -0.312], [-3.076, 5.327, -0.312], [-4.614, 2.664, -0.312], [0.0, 0.0, -0.312], [-1.538, 2.664, -0.312], [-10.765, 4.44, 0.312], [-12.303, 1.776, 0.312], [-7.69, 4.44, 0.312], [-9.227, 1.776, 0.312], [-4.614, 4.44, 0.312], [-6.152, 1.776, 0.312], [-1.538, 4.44, 0.312], [-3.076, 1.776, 0.312], [-10.765, 4.44, 2.199], [-12.303, 1.776, 2.199], [-7.69, 4.44, 2.199], [-9.227, 1.776, 2.199], [-4.614, 4.44, 2.199], [-6.152, 1.776, 2.199], [-1.538, 4.44, 2.199], [-3.076, 1.776, 2.199], [-12.303, 3.552, 2.83], [-1.538, 0.888, 2.83], [-9.227, 3.552, 2.83], [-10.765, 0.888, 2.83], [-6.152, 3.552, 2.83], [-7.69, 0.888, 2.83], [-3.076, 3.552, 2.83], [-4.614, 0.888, 2.83], [-12.303, 3.549, 4.747], [-1.536, 0.884, 4.728], [-9.237, 3.549, 4.731], [-10.767, 0.884, 4.728], [-6.152, 3.562, 4.716], [-7.692, 0.89, 4.717], [-3.067, 3.549, 4.731], [-4.61, 0.89, 4.717], [-10.768, 4.445, 5.37], [-12.303, 1.764, 5.36], [-7.7, 4.441, 5.334], [-9.231, 1.769, 5.348], [-4.603, 4.441, 5.334], [-6.152, 1.785, 5.32], [-1.535, 4.445, 5.37], [-3.072, 1.769, 5.348], [-6.152, 1.789, 7.188], [-7.7, 4.438, 7.217], [-4.603, 4.438, 7.218], [-3.072, 1.767, 7.241], [-9.231, 1.767, 7.242], [-12.303, 1.76, 7.255], [-1.538, 4.45, 7.285], [-10.765, 4.45, 7.285], [-6.152, 0.014, 7.779], [-4.614, 2.655, 7.841], [-7.689, 2.655, 7.841], [-1.534, 2.66, 7.866], [-10.77, 2.66, 7.866], [-3.091, 5.331, 7.905], [-9.212, 5.331, 7.905], [-12.303, 5.328, 7.951], [-6.152, 0.032, 9.615], [-7.686, 2.643, 9.723], [-4.618, 2.644, 9.723], [-1.529, 2.657, 9.731], [-10.775, 2.656, 9.732], [-3.126, 5.33, 9.873], [-9.177, 0.002, 9.873], [-12.303, 5.319, 9.929], [-7.566, 4.399, 10.301], [-4.737, 4.4, 10.301], [-6.152, 1.754, 10.4], [-9.241, 1.84, 10.458], [-3.063, 1.841, 10.458], [-1.6, 4.38, 10.48], [-10.703, 4.38, 10.48], [-0.001, 1.834, 10.492], [-6.151, 4.14, 12.401], [-2.014, 2.54, 12.536], [-10.282, 2.543, 12.538], [-6.149, 1.768, 12.695], [-8.784, 5.281, 12.758], [-3.518, 5.279, 12.757], [-12.302, 5.182, 12.771], [-12.3, 2.481, 14.045], [-8.216, 2.55, 14.042], [-4.08, 2.548, 14.042], [-6.147, 3.733, 14.691], [-1.996, 3.782, 14.813], [-10.301, 3.782, 14.813], [-2.016, 1.221, 14.845], [-10.281, 1.222, 14.846], [-6.148, 1.023, 14.918], [-8.218, 5.051, 15.543], [-4.076, 5.05, 15.543], [-12.299, 5.158, 15.561], [-12.302, 2.475, 16.877], [-4.185, 2.41, 16.84], [-8.113, 2.41, 16.84], [-10.246, 5.121, 16.891], [-2.049, 5.121, 16.892], [-6.147, 4.944, 16.903], [-12.299, 5.132, 18.241], [-4.094, 5.062, 18.244], [-8.2, 5.063, 18.243], [-10.245, 1.093, 18.982], [-2.05, 1.093, 18.983], [-6.147, 1.031, 18.958], [-10.25, 3.757, 18.958], [-2.045, 3.757, 18.958], [-6.147, 3.685, 19.006], [-12.298, 2.418, 19.702], [-4.096, 2.364, 19.688], [-8.198, 2.363, 19.687], [-12.3, 5.081, 21.046], [-4.146, 5.015, 21.056], [-8.152, 5.014, 21.054], [-10.25, 2.45, 21.055], [-2.044, 2.45, 21.056], [-6.147, 2.345, 21.08]]}}, {"contact_face": "(0001)", "contact_strains_percent": [6.7, 6.7], "area_angstrom2": 24.6, "formula": "C27Cu17Si27Y4", "electron_barrier_eV": 0.93, "hole_barrier_eV": 2.21, "interface_energy_J_per_m2": 1.41, "rough_electron_barrier_at_the_opposite_face_eV": 1.45, "k_mesh": [6, 6, 1], "largest_force_eV_per_angstrom": 0.079, "relaxation_settled": true, "thickest_mixed_layer_angstrom": 0.0, "contact_atoms": 21, "contact_atoms_over_3.6_angstrom_from_the_semiconductors": 15, "structure_from_the_learned_potential": {"lattice_angstrom": [[0.0, 5.327, 0.0], [-4.614, -2.664, 0.0], [1.543, -0.883, 35.943]], "species": ["Cu", "Cu", "Cu", "Y", "Cu", "Cu", "C", "C", "C", "Si", "Si", "Si", "C", "C", "C", "Si", "Si", "Si", "C", "C", "C", "Si", "Si", "Si", "C", "C", "C", "Si", "Si", "Si", "C", "C", "C", "Si", "Si", "Si", "C", "C", "C", "Si", "Si", "Si", "C", "C", "C", "Si", "Si", "Si", "C", "C", "C", "Si", "Si", "Si", "C", "C", "C", "Si", "Si", "Si", "Cu", "Cu", "Y", "Cu", "Cu", "Cu", "Y", "Cu", "Cu", "Cu", "Cu", "Cu", "Y", "Cu", "Cu"], "cartesian_positions_angstrom": [[-0.785, 4.87, -13.917], [-0.761, 2.205, -13.918], [-3.081, 0.895, -13.915], [-3.08, 3.546, -12.244], [-1.54, 0.88, -11.903], [-0.008, 3.542, -11.904], [-1.546, 2.664, -10.406], [-3.078, -0.011, -10.406], [-4.61, 2.664, -10.405], [-3.078, 1.754, -9.765], [-1.524, 4.445, -9.764], [-0.018, 1.782, -9.764], [-3.077, 1.775, -7.875], [-4.613, -0.891, -7.874], [-1.541, 4.437, -7.874], [-3.076, 3.549, -7.246], [-4.614, 0.886, -7.243], [-1.538, 0.886, -7.242], [-1.538, 0.887, -5.349], [-3.076, -1.777, -5.351], [-4.614, 0.887, -5.35], [-4.613, -0.889, -4.725], [-1.538, 4.438, -4.725], [-3.076, 1.776, -4.725], [-4.614, -0.888, -2.836], [-1.538, 4.44, -2.836], [-3.076, 1.776, -2.836], [-3.076, 0.0, -2.205], [0.0, 0.0, -2.205], [-1.538, 2.664, -2.205], [-3.076, 0.0, -0.312], [0.0, 0.0, -0.312], [-1.538, 2.664, -0.312], [-4.614, -0.888, 0.312], [-1.538, 4.44, 0.312], [-3.076, 1.776, 0.312], [-4.614, -0.888, 2.199], [-1.538, 4.44, 2.199], [-3.076, 1.776, 2.199], [-1.538, 0.888, 2.83], [-3.076, -1.776, 2.83], [-4.614, 0.888, 2.83], [-1.537, 0.886, 4.73], [-3.077, -1.774, 4.73], [-4.61, 0.89, 4.73], [-4.618, -0.884, 5.347], [-1.537, 4.434, 5.347], [-3.069, 1.78, 5.347], [-3.066, 1.784, 7.246], [-0.01, 1.784, 7.246], [-1.538, 4.43, 7.247], [-4.614, 2.666, 7.841], [-3.076, 0.003, 7.842], [-1.538, 2.666, 7.91], [-0.002, 5.33, 9.724], [-3.077, 0.002, 9.725], [-1.539, 2.666, 9.895], [-3.137, 1.744, 10.424], [-4.554, -0.921, 10.427], [-1.538, -0.817, 10.427], [-3.084, -0.003, 12.318], [-0.001, 5.321, 12.32], [-1.542, 2.662, 12.792], [-1.541, 0.001, 14.329], [-3.849, 1.327, 14.332], [-3.849, -1.333, 14.333], [-1.541, 2.66, 16.372], [-3.076, -0.001, 16.252], [-0.004, 5.325, 16.251], [-3.846, -1.334, 18.184], [-1.539, -0.002, 18.185], [-3.845, 1.329, 18.184], [-1.539, 2.661, 20.035], [-3.077, -0.002, 20.111], [-0.002, 5.326, 20.111]]}, "structure_relaxed_in_r2scan": {"lattice_angstrom": [[0.0, 5.327, 0.0], [-4.614, -2.664, 0.0], [1.538, -0.882, 36.061]], "species": ["Cu", "Cu", "Cu", "Y", "Cu", "Cu", "C", "C", "C", "Si", "Si", "Si", "C", "C", "C", "Si", "Si", "Si", "C", "C", "C", "Si", "Si", "Si", "C", "C", "C", "Si", "Si", "Si", "C", "C", "C", "Si", "Si", "Si", "C", "C", "C", "Si", "Si", "Si", "C", "C", "C", "Si", "Si", "Si", "C", "C", "C", "Si", "Si", "Si", "C", "C", "C", "Si", "Si", "Si", "Cu", "Cu", "Y", "Cu", "Cu", "Cu", "Y", "Cu", "Cu", "Cu", "Cu", "Cu", "Y", "Cu", "Cu"], "cartesian_positions_angstrom": [[-0.777, 4.872, -13.981], [-0.755, 2.201, -13.985], [-3.079, 0.888, -13.981], [-3.072, 3.542, -12.253], [-1.543, 0.872, -11.988], [0.001, 3.549, -11.988], [-1.542, 2.663, -10.405], [-3.078, -0.005, -10.405], [-4.614, 2.664, -10.405], [-3.078, 1.76, -9.766], [-1.528, 4.445, -9.766], [-0.014, 1.781, -9.767], [-3.078, 1.776, -7.872], [-4.614, -0.89, -7.872], [-1.54, 4.438, -7.872], [-3.077, 3.551, -7.245], [-4.615, 0.886, -7.243], [-1.54, 0.887, -7.243], [-1.539, 0.887, -5.347], [-3.077, -1.776, -5.349], [-4.615, 0.888, -5.347], [-4.614, -0.888, -4.725], [-1.54, 4.439, -4.725], [-3.077, 1.776, -4.725], [-4.614, -0.888, -2.836], [-1.538, 4.44, -2.836], [-3.076, 1.776, -2.836], [-3.076, 0.0, -2.205], [0.0, 0.0, -2.205], [-1.538, 2.664, -2.205], [-3.076, 0.0, -0.312], [0.0, 0.0, -0.312], [-1.538, 2.664, -0.312], [-4.614, -0.888, 0.312], [-1.538, 4.44, 0.312], [-3.076, 1.776, 0.312], [-4.614, -0.888, 2.199], [-1.538, 4.44, 2.199], [-3.076, 1.776, 2.199], [-1.538, 0.888, 2.83], [-3.076, -1.776, 2.83], [-4.614, 0.888, 2.83], [-1.538, 0.884, 4.726], [-3.08, -1.775, 4.726], [-4.612, 0.89, 4.726], [-4.621, -0.884, 5.345], [-1.539, 4.432, 5.345], [-3.07, 1.779, 5.346], [-3.067, 1.781, 7.24], [-0.01, 1.781, 7.24], [-1.539, 4.428, 7.238], [-4.614, 2.663, 7.838], [-3.076, -0.001, 7.838], [-1.539, 2.663, 7.91], [0.001, 5.326, 9.709], [-3.075, -0.002, 9.709], [-1.538, 2.662, 9.89], [-3.137, 1.738, 10.426], [-4.551, -0.925, 10.426], [-1.537, -0.818, 10.426], [-3.069, -0.006, 12.368], [0.006, 5.317, 12.368], [-1.522, 2.651, 12.796], [-1.537, -0.004, 14.384], [-3.844, 1.327, 14.384], [-3.829, -1.346, 14.401], [-1.547, 2.664, 16.395], [-3.066, 0.019, 16.305], [-0.016, 5.302, 16.305], [-3.855, -1.331, 18.225], [-1.54, -0.001, 18.229], [-3.85, 1.327, 18.229], [-1.543, 2.662, 20.1], [-3.069, 0.014, 20.153], [-0.013, 5.308, 20.153]]}}], "notes_on_the_results": {"notes": ["the search could add or remove atoms at the chemical potentials given, as if from a reservoir, and the interface energy includes what that gained; had the two crystals been their only source, with pure elements left over, the same cells would give 1.59 J/m², or less if those elements reacted in turn"]}, "run_times": ["structure search with the learned potential PET-MAD, 3 runs (75 to 205 atoms): 470 to 1,317 s each on 16 vCPUs (AMD EPYC, Intel Xeon).", "r²SCAN relaxation in our DFT code, 2 runs (75 to 205 atoms): 162 to 316 s each on 16 vCPUs (AMD EPYC).", "r²SCAN single point in our DFT code (205 atoms): 1,871 s on 16 vCPUs (Intel Xeon).", "r²SCAN single point in our DFT code (75 atoms): 62 s on 16 vCPUs (AMD EPYC)."]}